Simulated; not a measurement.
{"formula": "Ca3Ir2Si3", "space_group": "Cmcm", "property": "Mössbauer parameters", "of": {"nucleus": "193Ir"}, "method": {"name": "r²SCAN", "program": "dft", "known_error": "These runs use's own PAW data, which differ from the ground state's."}, "notes": ["Spin–orbit coupling is left out, which can move the gradients at and beside Ir. In our tests it moved some heavy elements' by next to nothing, and Bi's in Bi₂Se₃ by over half."], "values": {"sites": {"Ir": {"isomer_shift_mm_per_s": 1.23, "quadrupole_splitting_mm_per_s": 2.52, "Vzz_1e21_V_per_m2": 16.3, "asymmetry": 0.04, "Vzz_axis": "at 84° to its shortest bond (to Si)"}}}, "structure": {"cell": {"a": 4.21, "b": 10.872, "c": 14.387}, "sites": [["Ca", "4c", 0, 0.1333, 0.25], ["Ca", "8f", 0, 0.4329, 0.1092], ["Ir", "8f", 0, 0.2844, 0.6056], ["Si", "4c", 0, 0.8305, 0.25], ["Si", "8f", 0, 0.1638, 0.038]], "relaxed_in": "r²SCAN", "starting_structure": "a calculated one from the Alexandria database"}, "ground_state": {"method": "r²SCAN", "program": "dft", "energy_above_hull_meV_per_atom": 71, "magnetic_order": "none"}, "notes_on_the_results": {"notes": ["The parameters are for atoms at rest. Velocities are for the γ ray of 73 keV. The splitting has the sign of eQVzz, for the ground level's tabulated quadrupole moment Q of +751 mb (Stone, IAEA, INDC(NDS)-0833, 2021).", "By Löwdin's projections in the DFT code, Ir's d orbitals hold 8.17 electrons, and dxy + dx²−y² − (dxz + dyz)/2 − dz² is −0.10, with z along the axis of Vzz. These counts move charge from anions to cations, so they compare only between sites with like neighbours, and to about 0.03 electron. A positive imbalance makes Vzz more positive, but uneven p orbitals, which aren't counted, often outweigh it.", "The isomer shift is against Ir metal, from the density at the nucleus by a straight line that is fitted to the measured shifts of 7 sites. So few sites make the known error itself unsure, and five of them are complex ions, which we calculated in salts of our own choice."]}, "run_times": {"this_property": ["r²SCAN single point with electric field gradients (16 atoms, 648 k-points): 93 s on 4 vCPUs (Intel Xeon).", "r²SCAN single point with electric field gradients on a coarser k-mesh as a check (16 atoms, 288 k-points): 49 s on 4 vCPUs (Intel Xeon).", "r²SCAN single point (16 atoms, 288 k-points): 28 s on 16 vCPUs (Intel Xeon).", "Together these used 17 vCPU-minutes."]}}